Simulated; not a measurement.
{"formula": "Ba3V4O13", "space_group": "C2/c", "property": "the electronic and static permittivities, Born charges and optical vibrations at Γ", "method": {"name": "the dielectric response, starting from the crystal as relaxed in HSE06+D3", "program": "our DFT code", "run_in": "HSE06+D3", "as_run": ["Our DFT code calculated the response to a field and the vibrations at Γ by perturbation theory in HSE06+D3, for the relaxed crystal. The force constants come from a coarser k-mesh than usual, and are corrected by the change that r²SCAN shows between the two."], "by_quantity": ["birefringence: HSE06+D3, of the electrons alone, at long wavelengths; in size", "refractive index: HSE06+D3, of the electrons alone, at long wavelengths"], "in_general": "Perturbation theory gives the electronic permittivity and, except in most magnets, the Born charges. Where it can't take the ground state's functional, another stands in. Harmonic vibrations give the ions' part. Against measurements, r²SCAN's electronic permittivity was typically 5% off (HSE06's 2%), at worst 31% high or 66% low, and the top frequency 3%. Across 120 crystals, r²SCAN's static permittivity was typically 4% off below 20, and 21% above. Our DFT code gives the electrons' response and force constants. A repeat uses VASP. Our own scripts take slopes where runs give only forces or Berry phases, impose symmetry and sum rules, find the modes, and apply Gonze and Lee's formulas."}, "notes": ["Our DFT code calculated the response to a field and the vibrations at Γ by perturbation theory in HSE06+D3, for the relaxed crystal. The force constants come from a coarser k-mesh than usual, and are corrected by the change that r²SCAN shows between the two."], "structure": {"cell": {"a": 15.803, "b": 8.799, "c": 10.125, "beta": 112.01}, "sites": [["Ba", "4e", 0, 0.1012, 0.25], ["Ba", "8f", 0.2034, 0.1705, 0.6918], ["V", "8f", 0.0907, 0.1929, -0.0005], ["V", "8f", 0.1116, 0.4775, 0.3666], ["O", "4e", 0, 0.4242, 0.25], ["O", "8f", 0.02, 0.1604, 0.5458], ["O", "8f", 0.1126, 0.3933, -0.0022], ["O", "8f", 0.1299, 0.096, 0.8927], ["O", "8f", 0.1441, 0.1368, 0.168], ["O", "8f", 0.1627, 0.3191, 0.4369], ["O", "8f", 0.167, 0.4502, 0.7746]], "relaxed_in": "HSE06+D3", "starting_structure": "a measured one from the Crystallography Open Database"}, "values": {"electronic_permittivity": 3.22, "static_permittivity": 9.7, "refractive_index": 1.793, "birefringence": 0.046, "lowest_optical_vibration_at_Γ_in_cm⁻¹": 49, "highest_vibration_at_Γ_without_the_longitudinal_shift_in_cm⁻¹": 1013, "highest_vibration_at_Γ_with_the_longitudinal_shift_in_cm⁻¹": 1026}, "notes_on_the_results": {"notes": ["Electronic permittivity ε∞, with the ions held: 3.28 along b, and from 3.12 to 3.25 in the plane of a and c, with a mean of 3.22. Well below the gap and above the vibrations, the mean gives a refractive index of 1.793, and the birefringence is 0.046.", "Born charges in e, as means over directions, with their range over an element's sites: Ba +2.70 to +3.03, V +3.51 to +3.90, O −2.15 to −1.59.", "Static permittivity, with the ions free and the cell held: 10.1 along b, and from 8.89 to 10.1 in the plane of a and c, with a mean of 9.70. Of the 6.49 that the ions add to the mean, 0.88 comes from the vibration at 54 cm⁻¹ (kinetic energy 56% O, 25% Ba and 20% V), 0.62 from that at 122 cm⁻¹ (63% Ba and 27% O) and 0.62 from that at 140 cm⁻¹ (40% Ba, 36% O and 24% V). The polar vibrations' mean frequency, weighted by what each adds and taken over inverse squares, is 96 cm⁻¹.", "Optical vibrations at Γ, without the longitudinal shift, run from 49 to 1013 cm⁻¹, and number 117. The lowest one's kinetic energy is 60% O, 21% V and 19% Ba, and the highest one's 83% O and 17% V. With the field that a long polar wave brings, the highest frequency in any direction is 1026 cm⁻¹, and that vibration's kinetic energy is 74% O and 26% V."]}, "run_times": {"this_calculation": ["Our DFT code, HSE06+D3 DFPT Γ-point phonons with their ground state (40 atoms, 9 k-points): 22 min on 32 vCPUs (Intel Xeon).", "Our DFT code, r²SCAN DFPT Γ-point phonons with their ground state, 2 runs (40 atoms): 90 s (18 k-points) and 3.4 min (9 k-points) on 16 vCPUs (AMD EPYC).", "Our DFT code, HSE06 single point (40 atoms, 6 k-points): 77 s on 16 vCPUs (AMD EPYC).", "Our DFT code, HSE06 DFPT permittivity and Born charges with their ground state (40 atoms, 6 k-points): 8.7 min on 32 vCPUs (AMD EPYC).", "Together these used 18 vCPU-hours."]}}